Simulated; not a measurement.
{"formula": "Ni(IO3)2·4H2O", "space_group": "P2_1/c", "property": "magnetic ordering temperature, exchange couplings and magnons", "method": {"name": "r²SCAN+rVV10 fit to collinear orders' energies, with a classical Monte Carlo", "program": "The DFT code and UppASD 6.0.2", "known_error": "On insulators in our tests, it came within a quarter of the measured ordering temperature for 8 of 17, and was mostly too high."}, "notes": ["These values belong to the calculated collinear order, which may well not be the real one, and another order would have others.", "The couplings are from the energies of collinear orders, with the relaxed crystal held. 15 runs were made, in cells of up to 84 atoms. The k-meshes have 12 to 24 points.", "The Curie–Weiss temperature is much rougher than an ordering temperature, and can have the wrong sign where couplings compete.", "With the same couplings, quantum spins S would have mean-field and Curie–Weiss temperatures (S + 1)/S times as large as these classical ones.", "For Cr, Mn, Fe and Ni, r²SCAN's couplings are about 1.2 to 2.2 times too strong (judging by Alaei et al., arXiv:2504.15764). Classical spins order too low, which partly hides that in the temperature.", "The values leave out spin–orbit coupling.", "The remaining notes are on the crystal's structure and ground state.", "Without a U, the gap in r²SCAN+rVV10 of a compound with moments on an open d shell can be several times too narrow.", "r²SCAN+rVV10 can choose the wrong magnetic order, or give one to a crystal that really has none."], "caution": "Some of these results are doubtful; see the notes after them.", "values": {"curie_temperature_K": null}, "structure": {"cell": {"a": 8.178, "b": 6.336, "c": 8.384, "beta": 99.84}, "sites": [["Ni", "2a", 0, 0, 0], ["H", "4e", -0.0087, 0.1224, 0.6934], ["H", "4e", 0.1586, 0.0054, 0.7629], ["H", "4e", 0.2585, 0.1182, 0.2267], ["H", "4e", 0.2714, 0.2247, 0.0563], ["I", "4e", 0.3399, 0.6873, 0.033], ["O", "4e", 0.0706, 0.0937, 0.7935], ["O", "4e", 0.1147, 0.7169, 0.9803], ["O", "4e", 0.2349, 0.0977, 0.109], ["O", "4e", 0.3414, 0.0761, 0.4432], ["O", "4e", 0.3502, 0.6149, 0.2435]], "relaxed_in": "r²SCAN+rVV10", "starting_structure": "a measured one from the Crystallography Open Database"}, "ground_state": {"method": "r²SCAN+rVV10", "program": "dft", "energy_above_hull_meV_per_atom": 0, "magnetic_order": "ferromagnetic", "kind_of_order_is_decided_in_this_method": false}, "notes_on_the_results": {"notes": ["The fit is too poor for any of the figures below to be given as a value. Such a misfit comes from couplings of more than two spins, from orbitals that are filled differently in different orders, or from longer couplings than could be fitted.", "They are fitted to E = −Σ J e·e over pairs of unit vectors, so a positive J favours parallel spins. There are 5 couplings, out to 9.1 Å, which take in those of longer bonds. Of the couplings, 4 are too small to tell from none, and taken as none. The fit misses the energies by 0.04 meV per spin, where those energies span 0.24 meV per spin. The spins are Ni 2.0 μB, by the orders' net moments.", "The chief couplings in meV, each with the first atom's number of such neighbours: Ni–Ni +0.04 (4 at 5.25 Å).", "All of one atom's couplings add up to: Ni +0.18 meV.", "In the model this order is stable against every small turn, so no spiral, canting or other order lies lower.", "In a classical Monte Carlo (UppASD) it orders at 0.29 K, against 0.69 K in mean field. In one direction its order has next to no stiffness, since its layers or chains are hardly coupled or since couplings cancel, and a lone layer or chain of such spins never quite orders. So the Monte Carlo's figure is only an estimate: the temperature at which the order spreads across the finite sample that was simulated, or across one of its layers. Whether and where the real crystal orders would depend on its anisotropy and on quantum fluctuations, which are left out. The Curie–Weiss temperature is +0.69 K for these classical spins.", "Magnons, by UppASD's linear spin-wave theory without anisotropy: their band is 0.36 meV wide, and some spins twist almost freely, at least in one direction, so no stiffness is given for the long waves.", "The remaining notes are on the crystal's structure and ground state.", "Its volume ends 5% smaller than in the measured structure from which it began. The calculation leaves out thermal and zero-point expansion.", "The magnetic order is undecided, since the lowest states are too close to rank with confidence."]}, "run_times": {"this_property": ["r²SCAN+rVV10 single point, 15 runs (spin-polarised): from 12 s to 57 s (both of those: 84 atoms, 12 k-points) on 16 vCPUs, summing to 6.9 min.", "UppASD, classical Heisenberg Monte Carlo temperature scan with the model's ground state and spin waves (2 spins and 4 couplings per cell, supercells of some thousands of spins): 42 s on 16 vCPUs (AMD EPYC).", "Together these used 2.0 vCPU-hours."]}}